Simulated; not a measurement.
{"formula": "Ir2AuGa2", "space_group": "P4/mbm", "property": "relaxed structure and formation energy", "method": {"name": "r²SCAN", "program": "our DFT code", "known_error": "On alloys and other crystals with few anions or none in our tests, it missed measured formation enthalpies by 0.05 eV per atom and volumes by 1.5% on average. Its competing phases and elements may have used any of our builds. Put on one zero, their energies agreed within 0.13 meV per atom in nine of ten, but about one magnetic run in fifty ended in another state."}, "notes": ["A learned potential took the relaxation's first steps, and DFT finished it. No distortion of lower symmetry was looked for, except any that an order of spins or orbitals brings, so the crystal may be unstable against one.", "The values with spin–orbit coupling rest on a further run, with no atom moved. All the others leave it out. In our tests on six compounds, our DFT code and VASP differed by 0.01 eV per atom on average in the coupling's effect on the formation energy.", "The hull is built from a list of measured and predicted phases of these elements, in the same method. Most of those were relaxed by a learned potential and then loosely by DFT, which in a few left the potential's cell as it was.", "In our tests the cohesive energies of 22 transition metals missed by 0.4 eV per atom on average, and a compound carries its elements' errors in proportion.", "The states at the Fermi level are averaged over about 0.1 eV.", "The formation energy is relative to fcc Ir, fcc Au and α-Ga.", "Our list of phases has no other structure of this formula, so none was compared."], "structure": {"cell": {"a": 7.229, "c": 2.92}, "sites": [["Ir", "4g", 0.1431, 0.6431, 0], ["Au", "2a", 0, 0, 0], ["Ga", "4h", 0.3453, 0.8453, 0.5]], "relaxed_in": "r²SCAN", "before_relaxation": {"source": "a calculated one from the Alexandria database", "space_group": "P4/mbm", "cell": {"a": 7.302, "c": 2.947}, "sites": [["Ir", "4g", 0.1423, 0.6423, 0], ["Au", "2a", 0, 0, 0], ["Ga", "4h", 0.3441, 0.8441, 0.5]]}}, "values": {"formation_energy_eV_per_atom": -0.272, "energy_above_hull_meV_per_atom": 81, "cohesive_energy_eV_per_atom": 4.94, "band_gap_eV": 0.0, "states_at_fermi_level_per_eV_per_atom": 0.41, "unenhanced_sommerfeld_coefficient_mJ_per_K2_per_mol_of_atoms": 0.97, "density_g_per_cm3": 15.69, "volume_Å3_per_atom": 15.26, "magnetic_order": "none", "formation_energy_with_spin_orbit_eV_per_atom": -0.254, "band_gap_with_spin_orbit_eV": 0.0, "states_at_fermi_level_with_spin_orbit_per_eV_per_atom": 0.4, "dimensions_of_bonding": 3, "is_polar": false, "nearest_neighbours_Å": {"Ir–Ga": 2.53, "Ir–Au": 2.78}, "neighbours": {"Ir": "6 Ga (2 at 2.53 and 4 at 2.60 Å), 2 Au at 2.78 Å and 3 Ir (2 at 2.92 and 1 at 2.93 Å)", "Au": "4 Ir at 2.78 Å, 2 Au at 2.92 Å and 8 Ga at 3.10 Å", "Ga": "6 Ir (2 at 2.53 and 4 at 2.60 Å), 2 Ga at 2.92 Å and 4 Au at 3.10 Å"}, "lowest_mixture_of_other_formulas": [{"formula": "IrGa", "space_group": "C2/m", "share_of_atoms": 0.8, "formation_energy_eV_per_atom": -0.441, "structure_is_by_analogy": true}, {"formula": "Au", "share_of_atoms": 0.2}], "energy_above_that_mixture_meV_per_atom": 81}, "notes_on_the_results": {"notes": ["The IrGa in the mixture lies 11 meV per atom below a measured form, which is in space group Pm-3m (COD 1523837).", "No lower state came from starting with parallel spins."]}, "run_times": {"relaxation_and_ground_state": ["The learned potential PET-MAD, first guess at the structure, which DFT may not use (10 atoms): 13 s on 4 vCPUs (AMD EPYC).", "Our DFT code, r²SCAN single point, 5 runs (10 atoms): from 8 s (216 k-points, light settings) to 15 s (550 k-points) on 4 vCPUs (AMD EPYC), summing to 60 s.", "Our DFT code, r²SCAN relaxation (10 atoms, 252 k-points, 5 steps): 17 s on 4 vCPUs (AMD EPYC).", "Our DFT code, r²SCAN relaxation (10 atoms, 550 k-points, 4 steps): 8 s on 16 vCPUs (AMD EPYC).", "Our DFT code, r²SCAN single point with band energies (10 atoms, 288 k-points, bands at 168 k-points): 10 s on 16 vCPUs (AMD EPYC).", "Our DFT code, r²SCAN single point with density of states (10 atoms, 162 k-points, 1,296-point k-mesh for the density of states): 21 s on 4 vCPUs (AMD EPYC).", "Our DFT code, r²SCAN+SOC single point with density of states (10 atoms, 162 k-points, 1,296-point k-mesh for the density of states): 27 s on 16 vCPUs (AMD EPYC).", "Together these used 19 vCPU-minutes."]}}